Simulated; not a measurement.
{"formula": "Na4Pt3TiO8", "space_group": "C2/m", "property": "point defect", "of": {"defect": "O vacancy", "site": ["O", "8j", 0.0395, 0.2603, 0.3245]}, "method": {"name": "HSE06 supercell at one k-point, with the atoms held where r²SCAN left them after a search in PBEsol, and corrected for its size", "program": "VASP 6.6.1, with our DFT code for the band gap and the permittivities, and pydefect 0.10.1 for the correction", "known_error": "Seven anion vacancies' levels were 0.5 eV from measured ones on average."}, "caution": "Some of these results are doubtful; see the notes after them.", "values": {"host_band_gap_eV": 2.17, "stable_charges": null, "transition_levels": [{"charges": "0/-2", "above_valence_band_eV": null, "below_conduction_band_eV": null}]}, "structure": {"cell": {"a": 11.899, "b": 5.984, "c": 6.011, "beta": 114.91}, "sites": [["Na", "2a", 0, 0, 0], ["Na", "2b", 0, 0.5, 0], ["Na", "4f", 0.25, 0.25, 0.5], ["Pt", "2c", 0, 0, 0.5], ["Pt", "4e", 0.25, 0.25, 0], ["Ti", "2d", 0, 0.5, 0.5], ["O", "4i", 0.1839, 0, 0.7488], ["O", "4i", 0.3163, 0, 0.2503], ["O", "8j", 0.0395, 0.2603, 0.3245]], "relaxed_in": "r²SCAN", "starting_structure": "a calculated one from the Alexandria database"}, "ground_state": {"method": "r²SCAN", "program": "our DFT code", "energy_above_hull_meV_per_atom": 88, "magnetic_order": "none"}, "notes_on_the_results": {"notes": ["Charges from +2 to −2 were calculated, in a supercell of 80 atoms whose images lie 10.5 Å apart. There, at one mean-value k-point, away from Γ, VASP relaxed 13 defect structures with PBEsol, and then, with r²SCAN, the best at each charge that the defect held. A relaxation stops, often at its first step in the second functional, once it is predicted to gain under 4 meV more in the first or 8 meV in the second, and that gain is counted. One that runs out of steps may have up to 50 meV left. The size correction (after Kumagai and Oba) uses a static permittivity of 10 to 25 by axis. Of three sites it is on the one that is lowest at a charge of 0, by 0.19 and 0.27 eV in PBEsol. Its other charges were started only there, and on another site its levels may differ.", "VASP then ran HSE06 on two of the defect's structures and on the perfect cell, with the atoms held. Those are the states that were stable in r²SCAN or might become so, and the hybrid hasn't tested any other charge. The valence-band top is the perfect cell's highest level, moved by r²SCAN's step from its k-point to the true top, and the gap of 2.2 eV is HSE06's by our DFT code. These values leave out spin–orbit coupling, which narrows the ground state's gap by 0.02 eV.", "The study in r²SCAN has these doubts. At a charge of −2, but for the move of the conduction-band bottom to HSE06's, electrons are bound hardly more deeply than in the perfect crystal, if at all, and may lie on the host. So that charge isn't counted. A separate search, for the crystal's doping limits, found this defect lower, with a formation energy at the valence-band top of 2.98 eV at a charge of −1, though perhaps on another site. So a stable charge or a level may be missing or wrong here. Whether a charge more negative than 0 is stable isn't known, since that turns on an energy that this method can't give. The hybrid ran only on its structures, so a level beside a charge of −2 isn't settled here either.", "As the Fermi level rises through the gap, the defect's charge seems to go from 0 to −2. (0/−2) isn't settled: at a charge of −1, its hole might trap itself in so polar a crystal, and no distortion that would trap it was calculated. Whatever that state's energy, the charges 0 and −2 cross 1.67 eV above the valence-band top and 0.50 eV below the conduction-band bottom. The charge of 0 may not be stable at all, since the state at a charge of −1 may lie lower. No positive state was found to be stable in the gap.", "Counting from the valence-band top, the study from r²SCAN's energies, in the same gap, has (0/−2) unsettled at 1.66 eV. Not all of that study's levels are settled.", "At a charge of 0, its nearest Ti (at first 1.95 Å away) moves about 0.25 Å outwards, its nearest Pt (at first 2.04 Å away) moves about 0.2 Å inwards, and its 2 nearest Na (at first 2.27 to 2.30 Å away) move by under 0.05 Å on average. At a charge of −2, its nearest Ti (at first 1.95 Å away) moves about 0.35 Å outwards, its nearest Pt (at first 2.04 Å away) moves about 0.15 Å inwards, and its 2 nearest Na (at first 2.27 to 2.30 Å away) move about 0.05 Å outwards.", "The remaining notes are on the crystal's structure and ground state.", "In our tests on compounds of Rh, Ir, Pd, Pt or Au with oxygen or a halogen, so narrow a gap in r²SCAN was typically 45 to 65% narrower than HSE06's, which may itself be too wide."]}, "run_times": {"this_property": ["Our DFT code, r²SCAN single point (16 atoms, 48 k-points): 20 s on 4 vCPUs (Intel Xeon).", "Our DFT code, HSE06 single point with band energies (16 atoms, 100 k-points, bands at 1 k-point): 60 s on 16 vCPUs (AMD EPYC).", "Our DFT code, r²SCAN single point with band energies (16 atoms, 5×5×5 k-mesh, bands at 4 k-points): 26 s on 4 vCPUs (Intel Xeon).", "Our DFT code, r²SCAN DFPT Γ-point phonons, permittivity and Born charges with their ground state (16 atoms, 120 k-points, further k-points of its own for the field's response): 77 s on 16 vCPUs (AMD EPYC).", "pydefect, finite-size charge corrections, 11 runs: 2 to 3 s each on 4 vCPUs, summing to 29 s.", "Its runs, timed or not, include those on the perfect crystal, and the semilocal search for the defect's structures."]}}